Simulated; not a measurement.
{"fragment": "NH", "formula": "HN", "face": "Rh(100)", "about": "Part of a network of reactions for the thermal atomic layer deposition of Rh on itself. The slab was cut from the crystal at rev-vdW-DF2's lattice (a = 3.811 Å), and is 7.6 Å thick, with its lowest 60% of atoms held. In rev-vdW-DF2 its surface energy is 14% above that of the lowest face that was tried, (111). In rev-vdW-DF2's tests of this slab with Cl, CO and an adatom, a finer k-mesh than the energies' moved an energy of adsorption by up to 0.01 eV (0.6%), a wider cell (where the site was the same) by 0.007 eV (0.4%), and more held layers by 0.02 eV (1.1%), where the percentages are of those energies' mean size.", "method": "Plane-wave PAW DFT. rev-vdW-DF2 made the structures and vibrations, from starts that learned potentials proposed, and r²SCAN+rVV10, optB88-vdW and RPBE are single points on those structures. optB88-vdW is close kin to rev-vdW-DF2, so their agreement shows little, and RPBE has no dispersion, so it binds large fragments too weakly. A star marks what is adsorbed. Each fragment is alone in its cell on a clean face, where a film that grows is crowded and rough. Energies are electronic, with no zero-point energy unless they say so. The slab is Rh80, with its lowest 48 atoms held, in a cell of 1.16 nm² by 22.5 Å, with a dipole correction. Its k-mesh is 2×2 shifted for structures and 3×3 for energies, which are extrapolated from a Gaussian smearing of 0.2 eV. Each energy had a search for lower electronic states. rev-vdW-DF2's also tested for a magnet, and the other methods have spin only where it found one. Free molecules and solids were relaxed in rev-vdW-DF2 too, in cells and meshes of their own, and each method has one cutoff for them and the slab. Atoms count as bonded within 1.22 times the sum of their covalent radii plus 0.1 Å, and hollows of different stacking aren't told apart. Wavenumbers are with the slab held still, so by the reduced mass the stretch of a bond to one of its atoms is too low, by up to about half where that atom is much the lighter.", "search": "The learned potential PET-MAD relaxed 32 starts, which were made by docking it at random sites. It then tried 16 changes to the lowest. Another learned potential relaxed 48 more starts. DFT relaxed 2 of the proposed structures.", "known_errors": ["Against 9 binding energies of H, O and small molecules on Ru, Rh and Ir, derived from measurements, the mean absolute error was 0.33 eV (29% of the mean size) in rev-vdW-DF2, 0.49 (43%) in r²SCAN+rVV10, 0.33 (29%) in optB88-vdW and 0.29 (25%) in RPBE. In rev-vdW-DF2, all of them were too strong. RPBE's error is mostly that of NH₃ and two alkanes, which it binds too weakly or not at all. In rev-vdW-DF2, 7 differences between them of over 0.2 eV (0.61 on average) were 25% off, and 100% had the right sign. So rev-vdW-DF2 missed our pass mark (0.2 eV and 25%, with differences under 50% off and 85% right in sign). Trends between faces are barely tested. No measured case had a halogen, a precursor or a large ligand, or was on Mo or a compound.", "A random 75 early fragments were searched again, about three times as hard and from another seed. In rev-vdW-DF2 that found a state over 0.1 eV lower (3% of a mean formation energy) in 6 of them, by at most 0.8 eV. The larger ones among them had had about 50 to 65 starts on PET-MAD, where later ones have 112."], "formation_energy_eV": {"reaction": "NH3(g) → NH* + H2(g)", "rev-vdW-DF2": -0.46, "r²SCAN+rVV10": -0.54, "optB88-vdW": -0.44, "RPBE": 0.1, "range": "0.64 eV, 166% of their mean size (0.10 eV without RPBE)", "signs": "differ, but only by RPBE's"}, "in_rev-vdW-DF2": {"bonded": "N to 4 Rh", "bonds_to_the_slab_Å": {"N1–Rh(s)": [2.12, 2.12, 2.12, 2.12]}, "own_bonds_Å": {"N1–H2": 1.03}, "bader_charge_e": -0.57, "bader_charges_e": {"N1": -0.95, "H2": 0.38}, "work_function_eV": {"clean": 5.37, "with_it": 5.14}, "d_band_centre_of_the_bonded_atoms_when_clean_eV": -1.69, "largest_move_of_a_slab_atom_Å": 0.05, "wavenumbers_cm-1": "319 320 431 803 804 3310", "structure_Å": "N1 0.00 0.00 1.00; H2 0.00 0.00 2.03; Rh(s) -1.34 -1.34 0.05; Rh(s) -1.34 1.34 0.05; Rh(s) 1.34 -1.34 0.05; Rh(s) 1.34 1.34 0.05"}, "run_times": ["a search for a fragment's poses with the learned potential PET-MAD (82 atoms): 207 s on 16 vCPUs (Intel Xeon).", "relaxations with a learned potential, and not DFT (82 atoms): 6 s on one shared H100.", "rev-vdW-DF2 relaxation of a slab, 3 runs (80 to 82 atoms): 56 to 183 s each on 16 vCPUs (AMD EPYC, Intel Xeon).", "rev-vdW-DF2 single point on a slab, with a search for lower electronic states, 3 runs (80 to 82 atoms): 26 to 531 s each on 16 vCPUs (AMD EPYC).", "r²SCAN+rVV10 single point on a slab, with a search for lower electronic states, 2 runs (80 to 82 atoms): 190 to 309 s each on 16 vCPUs (AMD EPYC, Intel Xeon).", "optB88-vdW single point on a slab, with a search for lower electronic states, 2 runs (80 to 82 atoms): 98 to 144 s each on 16 vCPUs (Intel Xeon).", "RPBE single point on a slab, with a search for lower electronic states, 2 runs (80 to 82 atoms): 41 to 44 s each on 16 vCPUs (AMD EPYC, Intel Xeon).", "rev-vdW-DF2 force constants of an adsorbate by finite differences in the DFT code (82 atoms): 811 s on 16 vCPUs (Intel Xeon)."]}